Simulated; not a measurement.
{"formula": "Rb6CdF8", "space_group": "Fm-3m", "property": "electric field gradients and quadrupole couplings", "method": {"name": "r²SCAN", "program": "dft", "known_error": "In our tests on 74 crystals, 83 quadrupole couplings of various elements lay typically 10% from the measured ones, and within 25% four times in five, though small ones can be far off."}, "notes": ["The gradients are for atoms at rest. Vzz is the tensor's principal value of largest size. A coupling is the size of eQVzz/h, for the isotope's tabulated quadrupole moment Q (Stone, IAEA, INDC(NDS)-0833, 2021). A site's number counts its element's sites in the structure's order.", "The remaining notes are on the crystal's structure and ground state.", "The gap of a halide in r²SCAN is typically 25 to 35% too narrow, by our tests."], "structure": {"cell": {"a": 11.094}, "sites": [["Rb", "24d", 0, 0.25, 0.25], ["Cd", "4a", 0, 0, 0], ["F", "8c", 0.25, 0.25, 0.25], ["F", "24e", 0.2042, 0, 0]], "relaxed_in": "r²SCAN", "starting_structure": "a calculated one, made by putting other elements into a structure from the Materials Project or the Crystallography Open Database and relaxing it with the learned potential PET-OMat"}, "values": {"sites": {"Rb": {"Vzz_1e21_V_per_m2": 5.67, "asymmetry": 0.7, "Vzz_axis": "along ⟨110⟩", "isotope": "87Rb", "quadrupole_coupling_size_MHz": 18.3, "highest_NQR_line_MHz": 9.86}, "Cd": {"Vzz_1e21_V_per_m2": 0.0}, "F1": {"Vzz_1e21_V_per_m2": 0.0}, "F2": {"Vzz_1e21_V_per_m2": 4.67, "asymmetry": 0.0}}}, "ground_state": {"method": "r²SCAN", "program": "dft", "energy_above_hull_meV_per_atom": 14, "magnetic_order": "none"}, "run_times": {"this_property": ["r²SCAN single point with electric field gradients (15 atoms, 5×5×5 k-mesh): 8 s on 4 vCPUs (Intel Xeon)."]}}